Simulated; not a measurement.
{"formula": "SrPd3AgAu", "space_group": "P-6m2", "property": "plasma frequency and Fermi velocity", "method": {"name": "r²SCAN", "program": "The DFT code and BoltzTraP2 26.3.1", "known_error": "In our tests on 28 metals, its plasma frequencies missed the measured ones by 13% in the median and were mostly too high, most of all in the magnets Fe and FeSn, at 1.7 and 2.6 times the measured."}, "notes": ["BoltzTraP2 interpolated the bands from 363 irreducible k-points. The sums over the Fermi surface are at 300 K, without spin–orbit coupling. The plasma frequency is Drude's, unscreened. All electrons are taken to have one mean free path λ, which isn't calculated. Correlations that make electrons heavier are left out."], "values": {"plasma_frequency_eV": 3.95, "rms_fermi_velocity_1e5_m_per_s": 5.78, "resistivity_times_mean_free_path_1e-16_ohm_m2": 19.6, "lowest_plasma_frequency_eV": 3.54, "highest_plasma_frequency_eV": 4.67, "resistivity_times_mean_free_path_along_best_axis_1e-16_ohm_m2": 17.4, "resistivity_times_mean_free_path_along_worst_axis_1e-16_ohm_m2": 21.0}, "structure": {"cell": {"a": 5.511, "c": 4.478}, "sites": [["Sr", "1a", 0, 0, 0], ["Pd", "3k", 0.4999, 0.5001, 0.5], ["Ag", "1c", "1/3", "2/3", 0], ["Au", "1e", "2/3", "1/3", 0]], "relaxed_in": "r²SCAN", "starting_structure": "a calculated one from the Open Quantum Materials Database"}, "ground_state": {"method": "r²SCAN", "program": "dft", "energy_above_hull_meV_per_atom": 5, "magnetic_order": "none"}, "notes_on_the_results": {"notes": ["The plasma frequency is 3.54 eV in the ab plane and 4.67 along c, with a root mean square of 3.95. On their own k-mesh, these sums have 0.35 states per eV and atom at the Fermi level.", "The resistivity times λ is 21.0 × 10⁻¹⁶ Ω m² in the ab plane and 17.4 along c, with a harmonic mean of 19.6."]}, "run_times": {"this_property": ["r²SCAN single point with band energies, 2 runs (6 atoms, 441 k-points): 18 s (bands at 72 k-points) and 32 s (bands at 152 k-points) on 4 vCPUs (AMD EPYC).", "r²SCAN single point with band energies, 3 runs (6 atoms, 441 k-points): from 11 s (bands at 363 k-points) to 19 s (bands at 320 k-points) on 16 vCPUs (AMD EPYC), summing to 48 s.", "BoltzTraP2, band interpolation and Boltzmann transport, 3 runs (6 atoms): from 6 s (5 bands, 152 irreducible k-points) to 8 s (6 bands, 363 irreducible k-points) on 4 vCPUs (AMD EPYC), summing to 21 s.", "Together these used 18 vCPU-minutes."]}}